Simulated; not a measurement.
{"formula": "Ti2Rh5Ir", "space_group": "Pbam", "property": "orbital make-up of the electronic states", "method": {"name": "r²SCAN, with Löwdin's projections of the states", "program": "our DFT code", "known_error": "In our tests on 61 crystals, our DFT code and VASP agreed within 0.05 eV on a centre and 1 point on a share nine times in ten, but another choice of orbitals often changes a share by 10 to 60% of itself, and typically moves a centre by 0.1 eV, or by 0.3 for an early metal's d and 0.7 for a metal's p."}, "notes": ["Our DFT code projects the states on free atoms' orbitals, made orthogonal by Löwdin's method, and our own script averages over energy, so counts and shares are approximate.", "A shell's centre is the mean energy of the middle 80% of its filled states, over all its element's atoms, and its marks are the means around their 10% and 90% points. Its count includes its share of the bonds, so a formally empty shell has one too.", "Energies are from the Fermi level, and states are counted down to −12 eV, or −17 for Ti 3d. A shell may have gaps between its marks, so its centre is a mean and needn't be a level. Weight in a distant band can pull a mark far out, and the centre too.", "Densities of states are of both spins, and are converged to about 5%, except beside narrow peaks and in dips. Those at the Fermi level are averaged over about 0.1 eV, so beside a steep edge they take in its tail.", "The rest of the states lies in shells that aren't named, such as most elements' outer s, or in no orbital, as between the atoms. Most metals' empty p shells aren't projected on, so their neighbours' counts and shares take in part of that weight.", "These states are calculated without spin–orbit coupling, which would split Ir 5d."], "structure": {"cell": {"a": 5.412, "b": 10.826, "c": 3.823}, "sites": [["Ti", "4g", 0.2493, 0.3752, 0], ["Rh", "2b", 0, 0, 0.5], ["Rh", "4g", 0.2503, 0.6245, 0], ["Rh", "4h", 0.0003, 0.2509, 0.5], ["Ir", "2d", 0, 0.5, 0.5]], "relaxed_in": "r²SCAN", "starting_structure": "a calculated one from the Alexandria database"}, "values": {"filled_shells": {"Ti 3d": {"electrons_per_atom": 2.8, "centre_eV": -2.41, "lower_mark_eV": -5.0, "upper_mark_eV": -0.3}, "Rh 4d": {"electrons_per_atom": 8.2, "centre_eV": -2.85, "lower_mark_eV": -5.0, "upper_mark_eV": -0.8}, "Ir 5d": {"electrons_per_atom": 7.9, "centre_eV": -3.2, "lower_mark_eV": -5.2, "upper_mark_eV": -0.8}}, "states_at_the_fermi_level_per_eV_per_atom": 0.74, "mean_states_per_eV_per_atom_in_ranges_from_the_fermi_level": {"−1.5 to 0 eV": 1.22, "−0.3 to 0 eV": 1.12, "0 to 0.3 eV": 0.62, "0 to 1.5 eV": 0.51}, "shares_at_the_fermi_level_percent": {"Rh 4d": 50, "Ti 3d": 22, "Ir 5d": 11, "the rest": 17}, "states_at_the_fermi_level_per_eV_per_atom_of_its_element": {"Ti 3d": 0.65, "Rh 4d": 0.6, "Ir 5d": 0.65}}, "ground_state": {"method": "r²SCAN", "program": "our DFT code", "energy_above_hull_meV_per_atom": 0, "magnetic_order": "none"}, "notes_on_the_results": {"notes": ["Within 1.5 eV of the Fermi level the density of states, per eV and atom and averaged over about 0.1 eV, is highest (1.80) at −1.10 eV. Within 1.5 eV of the Fermi level it is lowest (0.28) at +1.35 eV."]}, "run_times": {"this_property": ["Our DFT code, r²SCAN single point with density of states (16 atoms, 252 k-points, 1,224-point k-mesh for the density of states): 49 s on 16 vCPUs (AMD EPYC)."]}}